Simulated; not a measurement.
{"formula": "Rb2KFeF6", "space_group": "Fm-3m", "property": "dielectric response", "method": {"name": "r²SCAN+U (U = 2.5 eV on Fe) finite displacements for the vibrations and the Born charges, by forces and Berry phases, and HSE06 perturbation theory for the electronic permittivity, at 0 K, in its magnetic order", "program": "dft", "known_error": "In our tests of this method on magnetic insulators in which HSE06 gave a value, most of them with a U, the electronic permittivity was typically 5% from the measured one (12 crystals, whose mean errors reached 10%), and the static one typically 7% (15, many measured at room temperature, whose mean errors reached 21%)."}, "notes": ["Perturbation theory here doesn't take r²SCAN with spin, so the electronic permittivity is HSE06's, on the same structure.", "The indices and the reflectance, at normal incidence, hold well below the gap and above the vibrations, and the polarisability is by Clausius and Mossotti's relation.", "Tensors have x along a and y in the plane of a and b, and a Born tensor is that of the atom at its site's listed position, with a row for each direction of the field.", "The listed frequencies are harmonic, at Γ and transverse, with each degenerate set given once, and a negative one is imaginary. Stability away from Γ wasn't calculated.", "The remaining notes are on the crystal's structure and ground state.", "In our tests on five chlorides and bromides, the gap in r²SCAN with a U was up to 1.5 eV too narrow. We have tested no fluoride, whose gap may be several eV too narrow.", "r²SCAN+U can choose the wrong magnetic order, or give one to a crystal that really has none."], "caution": "Some of these results are doubtful; see the notes after them.", "structure": {"cell": {"a": 8.872}, "sites": [["Rb", "8c", 0.25, 0.25, 0.25], ["K", "4a", 0, 0, 0], ["Fe", "4b", 0.5, 0.5, 0.5], ["F", "24e", 0.2814, 0, 0]], "relaxed_in": "r²SCAN+U (U = 2.5 eV on Fe)", "starting_structure": "a measured one from the Crystallography Open Database"}, "values": {"static_permittivity": null, "electronic_permittivity": 2.08, "ionic_permittivity": null, "refractive_index": 1.44, "principal_refractive_indices": [1.442, 1.442, 1.442], "birefringence": 0.0, "reflectance_below_the_gap": 0.033, "electronic_polarisability_Å3_per_formula_unit": 11.0, "static_permittivity_tensor": null, "electronic_permittivity_tensor": [[2.08, 0, 0], [0, 2.08, 0], [0, 0, 2.08]], "born_charges_e": [{"site": "Rb", "mean": 1.22}, {"site": "K", "mean": 1.26}, {"site": "Fe", "mean": 3.1}, {"site": "F", "mean": -1.13, "tensor": [[-1.68, 0, 0], [0, -0.86, 0], [0, 0, -0.86]]}], "infrared_active_frequencies_cm-1": [64, 177, 273, 478], "permittivity_that_each_adds": null, "other_optical_frequencies_cm-1": [-56, 61, 129, 234, 398, 539], "highest_polar_longitudinal_frequency_cm-1": 546}, "ground_state": {"method": "r²SCAN+U", "program": "dft", "energy_above_hull_meV_per_atom": 0, "magnetic_order": "ferromagnetic", "kind_of_order_is_decided_in_this_method": false}, "notes_on_the_results": {"notes": ["The static permittivity is too unsure to count as a result. A vibration at Γ is imaginary, at 56i cm⁻¹, so in r²SCAN+U the crystal would distort, unless zero-point motion or heat holds it. The ions' response holds only at a minimum. Moving the atoms along the vibration at 56i cm⁻¹ would lower the space group to I4/m, R-3 or C2/m, or further, depending on how its components are combined. As calculated, the static permittivity would be 10.3.", "The lowest optical vibration's kinetic energy is 100% F, and the highest one's 100% F.", "The structure's symmetry forbids piezoelectricity.", "For comparison, the crystal was relaxed again and calculated wholly in PBEsol, with a U of 3.5 eV on Fe. Its volume there is 0.1% smaller. Its gap on the k-mesh is then 3.14 eV. That gives a mean electronic permittivity of 2.26 and no firm static one, with the lowest vibration at 65i cm⁻¹. That relaxation, and any run in PBEsol with phonons or Berry phases, count in this record's times, but not in its values.", "The remaining notes are on the crystal's structure and ground state.", "The magnetic order is undecided, since the lowest states are too close to rank with confidence.", "The gap depends on the order: in r²SCAN+U and on the same k-points, another state, with opposed spins and no net moment, has a gap that is 0.12 eV wider."]}, "run_times": {"this_property": ["r²SCAN+U finite-difference Γ-point phonons with their ground state (10 atoms, 4×4×4 k-mesh, spin-polarised): 58 s on 16 vCPUs (Intel Xeon).", "r²SCAN+U single point with Berry-phase polarisation, 7 runs (10 atoms, 4×4×4 k-mesh, spin-polarised): 5 to 17 s each on 4 vCPUs, summing to 83 s.", "HSE06 single point (10 atoms, 16 k-points, spin-polarised): 7 s on 16 vCPUs (Intel Xeon).", "HSE06 DFPT permittivity and Born charges with their ground state (10 atoms, 16 k-points, further k-points of its own for the field's response, spin-polarised): 64 s on 16 vCPUs (Intel Xeon).", "PBEsol+U single point, 2 runs (10 atoms, spin-polarised): 6 s (4×4×4 k-mesh) and 8 s (6×6×6 k-mesh) on 4 vCPUs (AMD EPYC).", "PBEsol+U relaxation (10 atoms, 4×4×4 k-mesh, spin-polarised, 4 steps): 9 s on 4 vCPUs (AMD EPYC).", "PBEsol+U single point with band energies, 3 runs (10 atoms, 6×6×6 k-mesh, spin-polarised): from 9 s (bands at 11 k-points) to 14 s (bands at 24 k-points) on 4 vCPUs, summing to 35 s.", "PBEsol+U DFPT Γ-point phonons, permittivity and Born charges with their ground state (10 atoms, 4×4×4 k-mesh, further k-points of its own for the field's response, spin-polarised): 30 s on 16 vCPUs (Intel Xeon).", "Together these used 52 vCPU-minutes."]}}